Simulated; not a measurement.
{"formula": "Au", "space_group": "P6_3/mmc", "property": "plasma frequency and Fermi velocity", "method": {"name": "r²SCAN", "program": "The DFT code and BoltzTraP2 26.3.1", "known_error": "In our tests on 28 metals, its plasma frequencies missed the measured ones by 13% in the median and were mostly too high, most of all in the magnets Fe and FeSn, at 1.7 and 2.6 times the measured."}, "notes": ["BoltzTraP2 interpolated the bands from 224 irreducible k-points. The sums over the Fermi surface are at 300 K, without spin–orbit coupling. The plasma frequency is Drude's, unscreened. All electrons are taken to have one mean free path λ, which isn't calculated. Correlations that make electrons heavier are left out."], "structure": {"cell": {"a": 2.894, "c": 9.681}, "sites": [["Au", "2a", 0, 0, 0], ["Au", "2c", "1/3", "2/3", 0.25]], "relaxed_in": "r²SCAN", "starting_structure": "a calculated one from the Open Quantum Materials Database"}, "values": {"plasma_frequency_eV": 8.77, "rms_fermi_velocity_1e5_m_per_s": 13.8, "resistivity_times_mean_free_path_1e-16_ohm_m2": 8.9, "lowest_plasma_frequency_eV": 8.2, "highest_plasma_frequency_eV": 9.05, "resistivity_times_mean_free_path_along_best_axis_1e-16_ohm_m2": 8.24, "resistivity_times_mean_free_path_along_worst_axis_1e-16_ohm_m2": 10.6}, "measured": ["Measured on Au (Fm-3m): plasma energy 9.03 eV (Drude fit by eye to infrared optical constants).", "Measured on Au (Fm-3m): plasma energy 9 eV.", "Measured on Au (Fm-3m): plasma energy 9.01 eV (unscreened Drude value)."], "ground_state": {"method": "r²SCAN", "program": "dft", "energy_above_hull_meV_per_atom": 0, "magnetic_order": "none"}, "notes_on_the_results": {"notes": ["The plasma frequency is 9.05 eV in the ab plane and 8.20 along c, with a root mean square of 8.77. On their own k-mesh, these sums have 0.27 states per eV and atom at the Fermi level.", "The resistivity times λ is 8.24 × 10⁻¹⁶ Ω m² in the ab plane and 10.6 along c, with a harmonic mean of 8.90."]}, "run_times": {"this_property": ["r²SCAN single point with band energies, 3 runs (4 atoms, 784 k-points): from 9 s (bands at 90 k-points) to 15 s (bands at 320 k-points) on 4 vCPUs (AMD EPYC), summing to 35 s.", "BoltzTraP2, band interpolation and Boltzmann transport, 2 runs (4 atoms, 4 bands): 8 s (90 irreducible k-points) and 9 s (224 irreducible k-points) on 4 vCPUs (AMD EPYC).", "Together these used 3.5 vCPU-minutes."]}}